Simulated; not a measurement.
{"series": "Crystals in Pnma with 4 Pt, 4 Sn and 4 X in the primitive cell: Hall coefficients", "what_changes": "the element X, and at times its site or the structure's type", "about": "These values are gathered from the members' own records, and the series may have further members that aren't given here. A pair of members is compared in the methods that have both. The methods disagree on it if two put it in opposite orders, each by more than any stated margin, and it's otherwise too close to tell if one is within that margin. Signs are counted likewise. A percentage is null where the mean size is within the margin. Agreement between methods doesn't show that they're right.", "quantities": [{"quantity": "the mean weak-field Hall coefficient at 295 K, for equal mean free paths, in 1e-10 m³/C", "methods_and_checks": ["Plane-wave PAW DFT, on perfect crystals at zero pressure, some of which may really be disordered, or stable only at another pressure or temperature. The main method is r²SCAN. Every method takes the main one's 0 K lattice. The transport is semiclassical, and the scattering isn't calculated: all states are assumed to have equal paths. The mean is a third of the Hall tensor's trace, and is negative for electrons. Our Hall coefficients missed their lab check, which was fixed beforehand for equal paths. In 15 nonmagnetic compounds at room temperature, two of them silicides and none an aluminide, the main method's differed from the measured ones by a median 59%, with one sign wrong, and 5 of 14 elements' signs were wrong too. For equal times the compounds' differed by 57%, with no sign wrong. With the phonons' own scattering they differed by 39%, with no sign wrong, in the 14 that gave a value. Most of the measurements are of films or were read off figures, and three doubtful ones were left out. Other studies of three of our worst misses, which we looked for only afterwards, differ from those used by up to tenfold and lie nearer to ours, so these figures may overstate our errors up to twofold."], "members": [{"member": "CaPtSn (Pnma)", "note": "In HSE06 the program warned of a possible lower state, with a gap or unpaired spins, though true metals can get that warning too. None was searched for. The mean Hall coefficient's sign depends on the scattering: r²SCAN's for equal paths is the opposite of that for equal times, and so may be wrong. In r²SCAN its bands' parts of the mean Hall coefficient for equal paths nearly cancel, so unequal scattering could change even its sign.", "r²SCAN": -1.32, "PBEsol": -1.48, "LAK": -1.45, "HSE06": -2.01, "r²SCAN with spin–orbit coupling": -0.895}, {"member": "SrPtSn (Pnma)", "note": "The mean Hall coefficient's sign depends on the scattering: r²SCAN's for equal paths is the opposite of that for equal times, and so may be wrong. In r²SCAN its bands' parts of the mean Hall coefficient for equal paths nearly cancel, so unequal scattering could change even its sign.", "r²SCAN": -0.1, "PBEsol": -0.201, "LAK": -0.175, "HSE06": -0.42, "r²SCAN with spin–orbit coupling": -0.443}, {"member": "YPtSn (Pnma)", "note": "In HSE06 the program warned of a possible lower state, with a gap or unpaired spins, though true metals can get that warning too. None was searched for. For a field along at least one axis, the Hall coefficient's sign depends on the scattering. In r²SCAN its ρλ differs 2.1-fold between directions, so a polycrystal's Hall coefficient can lie far from this mean.", "r²SCAN": 2.16, "PBEsol": 1.94, "LAK": 2.21, "HSE06": 2.38, "r²SCAN with spin–orbit coupling": 2.33}, {"member": "LaPtSn (Pnma)", "note": "In HSE06 the program warned of a possible lower state, with a gap or unpaired spins, though true metals can get that warning too. None was searched for. The mean Hall coefficient's sign depends on the scattering: r²SCAN's for equal paths is the opposite of that for equal times, and so may be wrong. In r²SCAN its bands' parts of the mean Hall coefficient for equal paths nearly cancel, so unequal scattering could change even its sign. In r²SCAN its ρλ differs 2.2-fold between directions, so a polycrystal's Hall coefficient can lie far from this mean.", "r²SCAN": -0.18, "PBEsol": 0.043, "LAK": -0.008, "HSE06": 1.11, "r²SCAN with spin–orbit coupling": 0.06}], "agreement": {"margin": 0.05, "all methods": {"on_each_member's_sign": {"agree": 3, "disagree": 1}, "on_each_pair's_order": {"agree": 5, "disagree": 1}}, "PBEsol against r²SCAN": {"on_each_member's_sign": {"agree": 3, "disagree": 0, "too_close_to_tell": 1}, "on_each_pair's_order": {"agree": 5, "disagree": 1}, "mean_difference": -0.0645, "mean_absolute_difference_as_percent_of_the_mean_size": 18.7, "mean_absolute_difference_in_changes_between_members_as_percent_of_their_mean_size": 13.2}, "LAK against r²SCAN": {"on_each_member's_sign": {"agree": 3, "disagree": 0, "too_close_to_tell": 1}, "on_each_pair's_order": {"agree": 5, "disagree": 1}, "mean_difference": 0.00425, "mean_absolute_difference_as_percent_of_the_mean_size": 11.4, "mean_absolute_difference_in_changes_between_members_as_percent_of_their_mean_size": 9.8}, "HSE06 against r²SCAN": {"on_each_member's_sign": {"agree": 3, "disagree": 1}, "on_each_pair's_order": {"agree": 5, "disagree": 1}, "mean_difference": 0.125, "mean_absolute_difference_as_percent_of_the_mean_size": 67.0, "mean_absolute_difference_in_changes_between_members_as_percent_of_their_mean_size": 61.6}, "r²SCAN with spin–orbit coupling against r²SCAN": {"on_each_member's_sign": {"agree": 3, "disagree": 1}, "on_each_pair's_order": {"agree": 5, "disagree": 1}, "mean_difference": 0.123, "mean_absolute_difference_as_percent_of_the_mean_size": 31.3, "mean_absolute_difference_in_changes_between_members_as_percent_of_their_mean_size": 22.6}}}, {"quantity": "the mean weak-field Hall coefficient at 295 K, for equal relaxation times, in 1e-10 m³/C", "methods_and_checks": ["Plane-wave PAW DFT, on perfect crystals at zero pressure, some of which may really be disordered, or stable only at another pressure or temperature. The main method is r²SCAN. Every method takes the main one's 0 K lattice. The transport is semiclassical, and the scattering isn't calculated: all states are assumed to have equal times. The mean is a third of the Hall tensor's trace, and is negative for electrons. Our Hall coefficients missed their lab check, which was fixed beforehand for equal paths. In 15 nonmagnetic compounds at room temperature, two of them silicides and none an aluminide, the main method's differed from the measured ones by a median 59%, with one sign wrong, and 5 of 14 elements' signs were wrong too. For equal times the compounds' differed by 57%, with no sign wrong. With the phonons' own scattering they differed by 39%, with no sign wrong, in the 14 that gave a value. Most of the measurements are of films or were read off figures, and three doubtful ones were left out. Other studies of three of our worst misses, which we looked for only afterwards, differ from those used by up to tenfold and lie nearer to ours, so these figures may overstate our errors up to twofold."], "members": [{"member": "CaPtSn (Pnma)", "note": "In HSE06 the program warned of a possible lower state, with a gap or unpaired spins, though true metals can get that warning too. None was searched for. The mean Hall coefficient's sign depends on the scattering: r²SCAN's for equal paths is the opposite of that for equal times, and so may be wrong. In r²SCAN its bands' parts of the mean Hall coefficient for equal paths nearly cancel, so unequal scattering could change even its sign.", "r²SCAN": 0.441, "PBEsol": 0.301, "LAK": 0.441, "HSE06": -0.121, "r²SCAN with spin–orbit coupling": -0.165}, {"member": "SrPtSn (Pnma)", "note": "The mean Hall coefficient's sign depends on the scattering: r²SCAN's for equal paths is the opposite of that for equal times, and so may be wrong. In r²SCAN its bands' parts of the mean Hall coefficient for equal paths nearly cancel, so unequal scattering could change even its sign.", "r²SCAN": 2.31, "PBEsol": 1.99, "LAK": 2.62, "HSE06": 1.91, "r²SCAN with spin–orbit coupling": 2.13}, {"member": "YPtSn (Pnma)", "note": "In HSE06 the program warned of a possible lower state, with a gap or unpaired spins, though true metals can get that warning too. None was searched for. For a field along at least one axis, the Hall coefficient's sign depends on the scattering. In r²SCAN its ρλ differs 2.1-fold between directions, so a polycrystal's Hall coefficient can lie far from this mean.", "r²SCAN": 4.52, "PBEsol": 4.13, "LAK": 4.69, "HSE06": 4.46, "r²SCAN with spin–orbit coupling": 4.42}, {"member": "LaPtSn (Pnma)", "note": "In HSE06 the program warned of a possible lower state, with a gap or unpaired spins, though true metals can get that warning too. None was searched for. The mean Hall coefficient's sign depends on the scattering: r²SCAN's for equal paths is the opposite of that for equal times, and so may be wrong. In r²SCAN its bands' parts of the mean Hall coefficient for equal paths nearly cancel, so unequal scattering could change even its sign. In r²SCAN its ρλ differs 2.2-fold between directions, so a polycrystal's Hall coefficient can lie far from this mean.", "r²SCAN": 2.99, "PBEsol": 2.33, "LAK": 3.35, "HSE06": 3.77, "r²SCAN with spin–orbit coupling": 3.8}], "agreement": {"margin": 0.05, "all methods": {"on_each_member's_sign": {"agree": 3, "disagree": 1}, "on_each_pair's_order": {"agree": 6, "disagree": 0}}, "PBEsol against r²SCAN": {"on_each_member's_sign": {"agree": 4, "disagree": 0}, "on_each_pair's_order": {"agree": 6, "disagree": 0}, "mean_difference": -0.377, "mean_absolute_difference_as_percent_of_the_mean_size": 14.7, "mean_absolute_difference_in_changes_between_members_as_percent_of_their_mean_size": 12.6}, "LAK against r²SCAN": {"on_each_member's_sign": {"agree": 4, "disagree": 0}, "on_each_pair's_order": {"agree": 6, "disagree": 0}, "mean_difference": 0.21, "mean_absolute_difference_as_percent_of_the_mean_size": 8.2, "mean_absolute_difference_in_changes_between_members_as_percent_of_their_mean_size": 9.4}, "HSE06 against r²SCAN": {"on_each_member's_sign": {"agree": 3, "disagree": 1}, "on_each_pair's_order": {"agree": 6, "disagree": 0}, "mean_difference": -0.0605, "mean_absolute_difference_as_percent_of_the_mean_size": 17.6, "mean_absolute_difference_in_changes_between_members_as_percent_of_their_mean_size": 33.8}, "r²SCAN with spin–orbit coupling against r²SCAN": {"on_each_member's_sign": {"agree": 3, "disagree": 1}, "on_each_pair's_order": {"agree": 6, "disagree": 0}, "mean_difference": -0.019, "mean_absolute_difference_as_percent_of_the_mean_size": 16.5, "mean_absolute_difference_in_changes_between_members_as_percent_of_their_mean_size": 33.5}}}, {"quantity": "the transverse magnetoresistance at 295 K, in 10 T and for a path of 10 nm, in %", "methods_and_checks": ["Plane-wave PAW DFT, on perfect crystals at zero pressure, some of which may really be disordered, or stable only at another pressure or temperature. The main method is r²SCAN. Every method takes the main one's 0 K lattice. The transport is semiclassical, and the scattering isn't calculated: all states are assumed to have equal paths. It's a mean over three axes at right angles, and has no lab check."], "members": [{"member": "CaPtSn (Pnma)", "note": "In HSE06 the program warned of a possible lower state, with a gap or unpaired spins, though true metals can get that warning too. None was searched for.", "r²SCAN": 1.9, "PBEsol": 2.1, "LAK": 1.9, "HSE06": 1.7, "r²SCAN with spin–orbit coupling": 2.0}, {"member": "SrPtSn (Pnma)", "r²SCAN": 2.1, "PBEsol": 2.2, "LAK": 2.1, "HSE06": 2.1, "r²SCAN with spin–orbit coupling": 2.1}, {"member": "YPtSn (Pnma)", "note": "In HSE06 the program warned of a possible lower state, with a gap or unpaired spins, though true metals can get that warning too. None was searched for.", "r²SCAN": 2.4, "PBEsol": 2.4, "LAK": 2.4, "HSE06": 2.4, "r²SCAN with spin–orbit coupling": 3.2}, {"member": "LaPtSn (Pnma)", "note": "In HSE06 the program warned of a possible lower state, with a gap or unpaired spins, though true metals can get that warning too. None was searched for.", "r²SCAN": 2.4, "PBEsol": 2.4, "LAK": 2.5, "HSE06": 2.4, "r²SCAN with spin–orbit coupling": 3.2}], "agreement": {"margin": 0.01, "all methods": {"on_each_member's_sign": {"agree": 4, "disagree": 0}, "on_each_pair's_order": {"agree": 5, "disagree": 0, "too_close_to_tell": 1}}, "PBEsol against r²SCAN": {"on_each_member's_sign": {"agree": 4, "disagree": 0}, "on_each_pair's_order": {"agree": 5, "disagree": 0, "too_close_to_tell": 1}, "mean_difference": 0.075, "mean_absolute_difference_as_percent_of_the_mean_size": 3.4, "mean_absolute_difference_in_changes_between_members_as_percent_of_their_mean_size": 38.9}, "LAK against r²SCAN": {"on_each_member's_sign": {"agree": 4, "disagree": 0}, "on_each_pair's_order": {"agree": 5, "disagree": 0, "too_close_to_tell": 1}, "mean_difference": 0.025, "mean_absolute_difference_as_percent_of_the_mean_size": 1.1, "mean_absolute_difference_in_changes_between_members_as_percent_of_their_mean_size": 16.7}, "HSE06 against r²SCAN": {"on_each_member's_sign": {"agree": 4, "disagree": 0}, "on_each_pair's_order": {"agree": 5, "disagree": 0, "too_close_to_tell": 1}, "mean_difference": -0.05, "mean_absolute_difference_as_percent_of_the_mean_size": 2.3, "mean_absolute_difference_in_changes_between_members_as_percent_of_their_mean_size": 33.3}, "r²SCAN with spin–orbit coupling against r²SCAN": {"on_each_member's_sign": {"agree": 4, "disagree": 0}, "on_each_pair's_order": {"agree": 5, "disagree": 0, "too_close_to_tell": 1}, "mean_difference": 0.425, "mean_absolute_difference_as_percent_of_the_mean_size": 19.3, "mean_absolute_difference_in_changes_between_members_as_percent_of_their_mean_size": 172.2}}}]}